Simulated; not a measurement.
{"formula": "Cs2AgYbCl6", "space_group": "Fm-3m", "property": "magnetic ground state among collinear orders", "method": {"name": "r²SCAN+rVV10", "program": "dft", "known_error": "On compounds of Ce, Yb and the actinides in our tests, it told rightly whether a magnet has a net moment or is an antiferromagnet in 29 of 41, and gave moments to 30 of 43 that have no magnetic order. Its competing phases and elements may have used any of our builds. Put on one zero, their energies agreed within 0.13 meV per atom in nine of ten, but about one magnetic run in fifty ended in another state."}, "notes": ["The moments are spins alone, and a site's is that within a sphere whose radius is about 0.4 of its atom's shortest bond.", "The values with spin–orbit coupling rest on a further run, with no atom moved and the spins started along c. All the others leave it out.", "r²SCAN binds trivalent Yb too weakly, by about 0.6 eV for each Yb atom beyond its usual error, and divalent YbCl₂ by 0.4, in our tests against measurement. It also puts Yb's filled 4f levels too high, which narrows the gap of a compound of divalent Yb or closes it.", "Beside the open 4f shell of trivalent Ce, Eu or Yb, the gap in r²SCAN+rVV10 usually opens at the 4f levels, and was 4 to 8 times too narrow in our tests on five oxides."], "caution": "Some of these results are doubtful; see the notes after them.", "structure": {"cell": {"a": 10.536}, "sites": [["Cs", "8c", 0.25, 0.25, 0.25], ["Ag", "4a", 0, 0, 0], ["Yb", "4b", 0.5, 0.5, 0.5], ["Cl", "24e", 0.2541, 0, 0]], "relaxed_in": "r²SCAN+rVV10", "starting_structure": "a guess, made by putting other elements into another crystal's structure, and relaxing or resizing it with learned potentials"}, "values": {"magnetic_order": "antiferromagnetic", "kind_of_order_is_decided_in_this_method": true, "net_moment_μB_per_formula_unit": 0.0, "site_moments_μB": {"Yb": [0.79, -0.79]}, "with_spin_orbit": {"sizes_of_spin_moments_μB": {"Yb": 0.71}}, "without_it_on_the_same_k_points": {"sizes_of_spin_moments_μB": {"Yb": 0.79}}, "list_of_orders": [{"order": "the ground state's order (spins opposed in all of the Yb–Yb pairs at 7.44 Å and none at 7.46 Å)", "energy_meV_per_magnetic_atom": -4.8}, {"order": "spins opposed in 1/3 of the Yb–Yb pairs at 7.44 Å and 2/3 at 7.46 Å", "energy_meV_per_magnetic_atom": -3.9}, {"order": "spins opposed in 2/3 of the Yb–Yb pairs at 7.44 Å and 2/3 at 7.46 Å", "energy_meV_per_magnetic_atom": -3.9}, {"order": "parallel spins", "energy_meV_per_magnetic_atom": 0}]}, "ground_state": {"method": "r²SCAN+rVV10", "program": "dft", "energy_above_hull_meV_per_atom": 0}, "notes_on_the_results": {"notes": ["By their coarse meshes of k-points, the list's energies can be several meV off.", "Spins are opposed in half of the Yb–Yb pairs at 7.45 Å and in all at 10.54 Å. The spins form alternating (111) layers, 6.1 Å apart. With its spins parallel, the net moment is 1.00 μB per formula unit, which counts the spin outside the spheres too.", "This is the lowest state found from 12 collinear starts. The list's distances and energies, per Yb, are from rougher runs with fewer k-points, on one structure close to the final one. With the two compared states relaxed and with the full k-points, this state lies 4.6 meV per Yb below parallel spins.", "The starting structure's symmetry leaves electrons in a partly filled degenerate level, so strains that split it were tried too, and led to this state. Parallel spins weren't found with the same distortion, so the small difference between the two may hold more than a coupling of the spins.", "Spin–orbit coupling, which the search of orders leaves out, splits an f shell's levels by itself, so the real crystal may gain nothing by distorting.", "A distortion to a lower symmetry strains the crystal by up to 0.4% and shifts atoms by up to 0.02 Å, which is averaged out in the structure that is given."]}}